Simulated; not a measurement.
{"formula": "Cr2GeC", "space_group": "P6_3/mmc", "property": "the elastic constants, and the bulk, shear and Young's moduli, in a hybrid", "method": {"name": "small strains in a hybrid, starting from the crystal as relaxed in r²SCANh", "program": "dft", "run_in": "r²SCANh", "in_general": "The crystal is strained slightly along each independent direction, in the hybrid that relaxed it and its own magnetic order. Each cell's atoms are relaxed on a coarse k-mesh, and r²SCAN's change of stress on a fine one corrects for that, except in a magnetic or correlated insulator, or where a strain nearly closes r²SCAN's gap. The moduli are Hill's means at 0 K. The DFT code relaxes the crystal and each strained cell's atoms, and gives the stresses. Our own scripts combine them and fit the constants.", "caveats": ["Those differ slightly, which adds to the error of any difference between the runs, and can by itself fail a check."]}, "caution": "Some of these results are doubtful; see the notes after them.", "values": {"bulk_modulus_in_GPa": 156, "shear_modulus_in_GPa": 99, "Young's_modulus_in_GPa": 245}, "structure": {"cell": {"a": 3.029, "c": 12.291}, "sites": [["Cr", "4f", "1/3", "2/3", 0.585], ["Ge", "2c", "1/3", "2/3", 0.25], ["C", "2a", 0, 0, 0]], "relaxed_in": "r²SCANh", "starting_structure": "a calculated one from the Materials Project"}, "notes_on_the_results": {"notes": ["The DFT code strained the relaxed crystal in r²SCANh. Its largest moment is 2.27 μB. Its stresses are corrected for a coarse k-mesh by runs of r²SCAN. r²SCAN has next to no gap there, so that correction is rough. With unscreened exchange a metal's shear constants may be further off. HSE06 is poor for d metals. In a magnetic alloy or element, r²SCANh has several states of the d orbitals, and one of lower symmetry may lie below this one. In our tests in HSE06 one did in four of eight such metals, by 0.04 to 0.21 eV per atom.", "Elastic constants in GPa (atoms relaxed under strains of about 2%, x along a and y in the plane of a and b): C₁₁ = 302, C₁₂ = 115, C₁₃ = 80.6, C₃₃ = 255, C₄₄ = 104.", "A polycrystal, by Hill's mean: bulk modulus 156 GPa, shear modulus 98.8 GPa, Young's modulus 245 GPa, Poisson's ratio 0.24.", "With 243 k-points on the coarse mesh in place of 128, the bulk and shear moduli are 158 and 95.9 GPa, and single strains' stiffnesses move by up to 8%.", "Held at the hybrid's lattice and not its own, and with its atoms relaxed, r²SCAN gives a bulk modulus of 124 GPa and a shear modulus of 83.1 GPa."], "on_the_method": {"caveats": ["The DFT code strained the relaxed crystal in r²SCANh. Its largest moment is 2.27 μB. Its stresses are corrected for a coarse k-mesh by runs of r²SCAN.", "With 243 k-points on the coarse mesh in place of 128, the bulk and shear moduli are 158 and 95.9 GPa, and single strains' stiffnesses move by up to 8%.", "r²SCAN has next to no gap there, so that correction is rough. With unscreened exchange a metal's shear constants may be further off. HSE06 is poor for d metals. In a magnetic alloy or element, r²SCANh has several states of the d orbitals, and one of lower symmetry may lie below this one. In our tests in HSE06 one did in four of eight such metals, by 0.04 to 0.21 eV per atom."]}}, "run_times": {"this_calculation": ["r²SCAN relaxation in a fixed cell for the elastic constants, 5 runs (8 atoms, 2,904 k-points, spin-polarised): from 57 s (3 steps) to 7.2 min (4 steps) on 16 vCPUs, summing to 19 min.", "r²SCANh relaxation in a fixed cell for the elastic constants, 5 runs (8 atoms, 128 k-points, spin-polarised): from 2.4 min (4 steps) to 5.3 min (3 steps) on 16 vCPUs (AMD EPYC), summing to 18 min.", "r²SCAN single point for the elastic constants, 9 runs (8 atoms, spin-polarised): from 9 s (128 k-points) to 25 s (243 k-points) on 4 vCPUs, summing to 2.1 min.", "r²SCAN single point for the elastic constants, 5 runs (8 atoms, 2,904 k-points, spin-polarised): 32 s to 2.0 min each on 16 vCPUs, summing to 5.8 min.", "r²SCANh single point for the elastic constants, 4 runs (8 atoms, 243 k-points, spin-polarised): 2.3 to 3.4 min each on 16 vCPUs, summing to 12 min.", "Together these used 15 vCPU-hours."]}}